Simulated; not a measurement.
{"formula": "Cs2LiLa(BO3)2", "space_group": "Pbcm", "property": "refractive index and optical absorption", "method": {"name": "r²SCAN by independent particles, moved to HSE06's gap, without excitons, local fields, phonons or spin–orbit coupling", "program": "dft", "known_error": "In our tests on 54 crystals with direct gaps over 1.2 eV, it missed the refractive index measured below the gap by 3% on average, while Abbe numbers were about a quarter too high, and absorption near the edge was often only half the measured."}, "notes": ["r²SCAN misplaces the f levels of La, so the transitions from or to them are unreliable.", "The onsets share the error of HSE06's gap. In our tests on 19 crystals other than halides to which it gave over 6 eV, HSE06 missed the measured gap, mostly an edge of absorption, by 0.65 eV on average, and was usually too narrow.", "The remaining notes are on the crystal's structure and ground state.", "The gap in r²SCAN is typically 20 to 30% too narrow, by our tests."], "structure": {"cell": {"a": 7.301, "b": 10.066, "c": 10.416}, "sites": [["Cs", "8e", 0.2253, 0.0763, 0.0533], ["Li", "4d", 0.055, 0.3373, 0.25], ["La", "4d", 0.3561, 0.7253, 0.25], ["B", "4c", 0.8169, 0.25, 0], ["B", "4d", 0.3434, 0.4289, 0.25], ["O", "4c", 0.626, 0.25, 0], ["O", "4d", 0.191, 0.51, 0.25], ["O", "4d", 0.3194, 0.2924, 0.25], ["O", "4d", 0.484, 0.9839, 0.25], ["O", "8e", 0.094, 0.7115, 0.6101]], "relaxed_in": "r²SCAN", "starting_structure": "a measured one from the Crystallography Open Database"}, "values": {"refractive_index_at_long_wavelengths": 1.71, "electronic_permittivity": 2.93, "refractive_index_at_589_nm": 1.73, "refractive_index_at_589_nm_by_polarisation": {"along a": 1.74, "along b": 1.73, "along c": 1.72}, "birefringence_at_long_wavelengths": 0.013, "birefringence_at_589_nm": 0.013, "abbe_number": 55, "onset_of_direct_absorption_at_1_per_μm_eV": 6.38, "onset_above_band_gap_eV": 0.3, "onset_of_direct_absorption_at_10_per_μm_eV": 7.02, "direct_absorption_at_589_nm_per_μm": 0, "efficiency_of_an_ideal_solar_cell_0.5_μm_thick_by_direct_absorption_percent": 0.0}, "ground_state": {"method": "r²SCAN", "program": "dft", "energy_above_hull_meV_per_atom": 0, "magnetic_order": "none"}, "notes_on_the_results": {"notes": ["Every transition is moved up by 1.09 eV, which makes the least direct gap 6.09 eV, as in HSE06. That is also its band gap.", "The transition across r²SCAN's least direct gap, at Γ, is weak: its Kane energy 2|p|²/m is 0.01 eV, as a mean over polarisations (0.00 along a, 0.04 along b and 0.00 along c). The first transition at that point whose mean Kane energy is 1 eV or more lies 1.20 eV higher.", "Some polarisation reaches 1 per μm at 6.27 eV, and at 6.51 eV all of them do, a spread of 0.24 eV. By axis, it is first reached at 6.41 eV along a, 6.51 eV along b and 6.27 eV along c.", "Up to 13 eV, the mean ε₂, smoothed by 0.1 eV, has peaks of 3.2 at 9.4 eV and 3.4 at 10.6 eV."]}, "run_times": {"this_property": ["HSE06 single point with band energies (48 atoms, 12 k-points, bands at 6 k-points): 45 s on 32 vCPUs (AMD EPYC).", "r²SCAN single point with independent-particle optics (48 atoms, 24 k-points, 12-point k-mesh for the optics, 352 bands, k·p interpolation between the k-points): 59 s on 16 vCPUs (AMD EPYC).", "r²SCAN single point with independent-particle optics (48 atoms, 24 k-points, 1 k-point for the optics, 144 empty bands): 46 s on 16 vCPUs (AMD EPYC).", "Together these used 52 vCPU-minutes."]}}